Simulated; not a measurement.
{"formula": "CsRbZnBr4", "space_group": "P2_1/m", "property": "phonon spectrum", "method": {"name": "harmonic phonons by finite displacements in r²SCAN+rVV10", "program": "The DFT code for the forces and phonopy 4.13 for the interpolation, with our own scripts for the force constants and sums", "known_error": "In our tests of r²SCAN on insulators without moments, the highest optical frequency at Γ, without any longitudinal shift, was typically 1.3% from the measured one (91 crystals) and the entropy at 298 K 1.2% (62), with nine in ten within about 6 and 4%, but one soft polar mode was 30% too low."}, "notes": ["The force constants are from frozen waves at 8 distinct wavevectors, on a superlattice that is at least 13 Å across.", "The LO–TO splitting is from Born charges and ε∞ found by perturbation theory with r²SCAN.", "The optical frequencies at Γ are without the shift of the longitudinal modes.", "The sums over the modes are given whether or not the crystal survives to each temperature, and leave out anharmonicity and thermal expansion.", "An instability between the calculated wavevectors could be missed, as could a weak one to a uniform strain.", "The Debye temperature is that of a Debye spectrum with the same mean frequency, and can lie far from the usual one, which rests on the sound waves.", "The dispersion's lines are in the reciprocal axes of the conventional cell, and run from Γ up to the wave that doubles the primitive cell. A point with * is interpolated, which is least sure for the lowest branches, and can make a real mode imaginary. At ζ = 0 the longitudinal modes have their shift for that direction.", "Wavevectors q are in the reciprocal axes of the conventional cell.", "The remaining notes are on the crystal's structure and ground state.", "The gap of a halide in r²SCAN+rVV10 is typically 25 to 35% too narrow, by our tests."], "structure": {"cell": {"a": 6.861, "b": 7.497, "c": 10.276, "beta": 111.67}, "sites": [["Cs", "2e", 0.1644, 0.25, 0.4012], ["Rb", "2e", 0.3041, 0.25, 0.9699], ["Zn", "2e", 0.668, 0.25, 0.7789], ["Br", "2e", 0.8485, 0.25, 0.0323], ["Br", "2e", 0.9006, 0.25, 0.6545], ["Br", "4f", 0.4479, 0.5092, 0.722]], "relaxed_in": "r²SCAN+rVV10", "starting_structure": "a calculated one from the Alexandria database"}, "values": {"has_imaginary_modes": false, "highest_frequency_cm-1": 244, "optical_frequencies_at_gamma_cm-1": [23, 26, 27, 34, 37, 38, 39, 43, 45, 49, 54, 54, 57, 61, 61, 62, 68, 71, 72, 76, 80, 81, 84, 84, 84, 96, 98, 100, 101, 105, 107, 178, 179, 208, 210, 216, 217, 228, 230], "highest_longitudinal_frequency_at_gamma_cm-1": 244, "frequencies_at_zone_boundary_cm-1": {"q = (1/2, 0, 0)": [15, 18, 28, 30, 34, 34, 38, 39, 44, 44, 49, 50, 50, 51, 54, 56, 60, 61, 64, 64, 71, 72, 75, 78, 80, 84, 86, 87, 92, 93, 98, 104, 107, 109, 178, 180, 206, 211, 217, 217, 233, 239], "q = (1/2, 0, 1/2)": [15, 15, 19, 22, 24, 27, 40, 40, 41, 46, 48, 50, 50, 51, 58, 59, 61, 62, 64, 67, 76, 76, 76, 78, 78, 85, 86, 90, 91, 92, 97, 104, 105, 107, 178, 179, 204, 212, 217, 217, 231, 243], "q = (0, 0, 1/2)": [18, 19, 21, 23, 28, 30, 36, 38, 40, 40, 47, 47, 51, 53, 53, 57, 58, 58, 62, 63, 68, 69, 76, 78, 82, 82, 86, 86, 97, 99, 100, 102, 109, 114, 178, 180, 208, 216, 217, 221, 230, 232], "q = (0, 1/2, 0)": [18, 18, 26, 26, 28, 28, 36, 36, 45, 45, 51, 51, 53, 53, 57, 57, 60, 60, 72, 72, 72, 72, 78, 78, 87, 87, 91, 91, 94, 94, 99, 99, 102, 102, 176, 176, 204, 204, 226, 226, 231, 231], "q = (1/2, 1/2, 1/2)": [21, 21, 30, 30, 35, 35, 42, 42, 45, 45, 49, 49, 53, 53, 57, 57, 65, 65, 71, 71, 74, 74, 78, 78, 84, 84, 90, 90, 94, 94, 97, 97, 100, 100, 176, 176, 204, 204, 226, 226, 233, 233], "q = (0, 1/2, 1/2)": [23, 23, 28, 28, 33, 33, 36, 36, 43, 43, 49, 49, 55, 55, 57, 57, 62, 62, 67, 67, 72, 72, 76, 76, 86, 86, 89, 89, 94, 94, 101, 101, 103, 103, 177, 177, 205, 205, 224, 224, 233, 233], "q = (1/2, 1/2, 0)": [26, 26, 30, 30, 40, 40, 42, 42, 47, 47, 48, 48, 53, 53, 55, 55, 61, 61, 70, 70, 74, 74, 76, 76, 84, 84, 88, 88, 95, 95, 98, 98, 101, 101, 176, 176, 204, 204, 226, 226, 232, 232]}, "dispersion_cm-1": {"(ζ, 0, 0)": {"ζ = 0": [0, 0, 0, 23, 26, 27, 34, 38, 39, 42, 43, 45, 49, 54, 54, 60, 61, 61, 62, 68, 71, 72, 77, 80, 81, 84, 84, 84, 96, 98, 101, 103, 105, 117, 178, 180, 208, 213, 216, 217, 228, 240], "ζ = 1/4*": [9, 21, 22, 25, 28, 30, 36, 38, 41, 43, 44, 48, 51, 51, 52, 58, 60, 63, 63, 66, 70, 72, 75, 81, 81, 84, 86, 86, 92, 96, 100, 102, 107, 114, 178, 180, 207, 212, 216, 217, 230, 239], "ζ = 1/2": [15, 18, 28, 30, 34, 34, 38, 39, 44, 44, 49, 50, 50, 51, 54, 56, 60, 61, 64, 64, 71, 72, 75, 78, 80, 84, 86, 87, 92, 93, 98, 104, 107, 109, 178, 180, 206, 211, 217, 217, 233, 239]}, "(0, ζ, 0)": {"ζ = 0": [0, 0, 0, 26, 27, 33, 34, 37, 38, 39, 43, 45, 49, 54, 54, 57, 61, 62, 67, 68, 71, 72, 76, 80, 81, 84, 84, 95, 96, 98, 100, 101, 105, 107, 178, 179, 208, 210, 217, 228, 230, 230], "ζ = 1/4*": [8, 14, 23, 27, 28, 29, 37, 37, 41, 44, 44, 46, 49, 56, 56, 58, 61, 61, 67, 69, 71, 74, 75, 79, 84, 85, 87, 94, 94, 98, 100, 100, 103, 105, 177, 177, 206, 206, 222, 227, 230, 231], "ζ = 1/2": [18, 18, 26, 26, 28, 28, 36, 36, 45, 45, 51, 51, 53, 53, 57, 57, 60, 60, 72, 72, 72, 72, 78, 78, 87, 87, 91, 91, 94, 94, 99, 99, 102, 102, 176, 176, 204, 204, 226, 226, 231, 231]}, "(0, 0, ζ)": {"ζ = 0": [0, 0, 0, 23, 26, 27, 34, 37, 38, 39, 43, 45, 49, 54, 54, 57, 61, 61, 62, 71, 71, 72, 79, 80, 84, 84, 84, 84, 96, 98, 100, 101, 105, 115, 178, 180, 208, 216, 217, 221, 228, 234], "ζ = 1/4*": [10, 11, 23, 24, 28, 29, 32, 33, 38, 40, 45, 48, 49, 53, 54, 57, 59, 61, 62, 67, 70, 74, 75, 80, 83, 83, 85, 85, 96, 99, 100, 101, 107, 115, 178, 180, 208, 216, 217, 221, 229, 233], "ζ = 1/2": [18, 19, 21, 23, 28, 30, 36, 38, 40, 40, 47, 47, 51, 53, 53, 57, 58, 58, 62, 63, 68, 69, 76, 78, 82, 82, 86, 86, 97, 99, 100, 102, 109, 114, 178, 180, 208, 216, 217, 221, 230, 232]}}, "density_of_states": {"bin_width_cm-1": 20, "percent_of_modes": [2, 16, 20, 19, 17, 7, 0, 0, 5, 0, 6, 8, 0]}, "mean_frequency_cm-1": 91, "mean_frequency_by_element_cm-1": {"Cs": 48, "Rb": 68, "Zn": 155, "Br": 91}, "debye_temperature_of_the_mean_frequency_K": 174, "widest_gap_cm-1": 58, "branch_groups": [{"branches": 34, "range_cm-1": [0, 118], "kinetic_energy_percent": {"Br": 57, "Cs": 18, "Rb": 18}}, {"branches": 2, "range_cm-1": [176, 180], "kinetic_energy_percent": {"Br": 97}}, {"branches": 6, "range_cm-1": [203, 244], "kinetic_energy_percent": {"Zn": 57, "Br": 43}}], "zero_point_energy_meV_per_atom": 16.9, "vibrational_free_energy_meV_per_atom": {"50 K": 14, "100 K": 4, "200 K": -32, "298 K": -80, "600 K": -271, "1000 K": -584}, "vibrational_entropy_J_per_K_mol_atoms": {"50 K": 13.3, "100 K": 26.2, "200 K": 41.8, "298 K": 51.4, "600 K": 68.7, "1000 K": 81.4}, "isochoric_heat_capacity_J_per_K_mol_atoms": {"50 K": 15.7, "100 K": 21.1, "200 K": 23.7, "298 K": 24.4, "600 K": 24.8, "1000 K": 24.9}, "isochoric_specific_heat_at_298_K_J_per_g_K": 0.283, "mean_on_site_force_constant_N_per_m": {"Cs": 21, "Rb": 27, "Zn": 117, "Br": 55}, "rms_displacement_along_one_axis_at_298_K_Å": {"Cs": 0.202, "Rb": 0.195, "Zn": 0.168, "Br": 0.2}, "rms_displacement_along_one_axis_at_0_K_Å": {"Cs": 0.056, "Rb": 0.06, "Zn": 0.053, "Br": 0.06}, "rms_displacement_by_axis_at_298_K_Å": {"Cs": {"a": 0.244, "b": 0.192, "c": 0.159}, "Rb": {"a": 0.168, "b": 0.238, "c": 0.171}, "Zn": {"a": 0.17, "b": 0.173, "c": 0.157}, "Br": {"a": 0.194, "b": 0.221, "c": 0.181}}}, "ground_state": {"method": "r²SCAN+rVV10", "program": "dft", "energy_above_hull_meV_per_atom": 0, "magnetic_order": "none"}, "notes_on_the_results": {"notes": ["The zone's boundary is listed only where a wave doubles the cell. The softest mode there has 82% of its kinetic energy on Br, and moves the atoms mostly along b. Br moves furthest."]}, "run_times": {"this_property": ["r²SCAN+rVV10 single point (14 atoms, 32 k-points): 27 s on 4 vCPUs (Intel Xeon).", "r²SCAN+rVV10 single point, 109 runs: from 4 s (14 atoms, 32 k-points) to 39 s (28 atoms, 16 k-points) on 16 vCPUs, summing to 30 min.", "r²SCAN DFPT permittivity and Born charges with their ground state (14 atoms, 24 k-points, further k-points of its own for the field's response): 15 s on 16 vCPUs (AMD EPYC).", "phonopy, phonon spectrum and thermal properties from given force constants (14 atoms): 2 s on 4 vCPUs (AMD EPYC).", "phonopy, phonon density of states from given force constants (14 atoms): 1 s on 4 vCPUs (AMD EPYC).", "phonopy, phonon dispersion from given force constants (14 atoms): 1 s on 4 vCPUs (AMD EPYC).", "Together these used 8.1 vCPU-hours."]}}